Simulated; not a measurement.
{"formula": "TaRu2", "space_group": "Pnma", "property": "Bader charges", "method": {"name": "r²SCAN, with Bader's analysis of the density", "program": "our DFT code", "known_error": "In our tests on over 100 crystals, our DFT code's and VASP's mean charges of an element differed by 0.01 e in the median, and by about 0.3 e at most, in perchlorates, where our DFT code's match a calculation with all the electrons."}, "notes": ["Sites are numbered by element in the order of the structure's list, and are given only where an element's atoms differ by 0.05 e or more.", "A Bader charge is not an oxidation state: in a salt it's usually smaller, and in an alloy it also counts how the atoms share the space.", "Our own script averages the atoms' charges, and gives any maximum of the density on a bond between two like atoms of a non-metal or metalloid to those atoms.", "Electrons between the atoms, as in an electride, count as an atom's unless the density has a maximum there.", "The values leave out spin–orbit coupling."], "values": {"mean_charges_e": {"Ta": 1.39, "Ru": -0.69}, "charges_of_unlike_sites_e": {"Ru1": -0.59, "Ru2": -0.79}, "mean_basin_volumes_Å3": {"Ta": 12.4, "Ru": 16.3}}, "structure": {"cell": {"a": 5.366, "b": 4.224, "c": 7.952}, "sites": [["Ta", "4c", 0.1799, 0.25, 0.1042], ["Ru", "4c", 0.0468, 0.25, 0.7726], ["Ru", "4c", 0.1705, 0.25, 0.4394]], "relaxed_in": "r²SCAN", "starting_structure": "a calculated one from the Alexandria database"}, "ground_state": {"method": "r²SCAN", "program": "our DFT code", "energy_above_hull_meV_per_atom": 41, "magnetic_order": "none"}, "run_times": {"this_property": ["Our DFT code, r²SCAN single point with Bader charges (12 atoms, 504 k-points): 16 s on 16 vCPUs (AMD EPYC)."]}}